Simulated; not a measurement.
{"formula": "Cu3Si", "space_group": "I4/mmm", "property": "shifts of the vibrations at Γ with pressure", "method": {"name": "harmonic modes at Γ, from force constants by perturbation theory in r²SCAN, in cells with 2% less and more volume, with the shape and atoms relaxed", "program": "The DFT code, with our own scripts for the modes and their slopes", "known_error": "In our only test on a metal, Sb, the slope was nearly twice the measured one, while in 14 insulators without moments, half of 62 measured slopes, all under 10 cm⁻¹ per GPa, were met within 0.4."}, "notes": ["A Grüneisen parameter is −d ln ν/d ln V, and a slope is that times the frequency over the bulk modulus, both at zero pressure and 0 K.", "In our tests, two codes' Grüneisen parameters differed by up to 0.15 for lines above 170 cm⁻¹, and mostly by up to 0.4 for those from 90 to 150, and none under 90 was compared. For a line near 90 cm⁻¹ that pressure softens fast, they were −5.9 and −4.4.", "In our tests on 20 non-magnetic metals in r²SCAN, 1.5 times the k-points along each axis changed the highest line's Grüneisen parameter by 3% or less in 18, and by 10 and 14% in the other two.", "The k-points can move a metal's low modes far: in our tests a denser mesh raised one by half in one metal, and made a large imaginary one real in another."], "caution": "Some of these results are doubtful; see the notes after them.", "values": {"highest_mode_slope_cm-1_per_GPa": 4.4, "highest_mode_gruneisen_parameter": 2.64, "least_gruneisen_parameter_of_modes_from_50_cm-1": 2.34, "modes": [{"frequency_cm-1": 142, "symmetry": "B1g", "allowed_in": "Raman", "gruneisen_parameter": 2.6, "slope_cm-1_per_GPa": 2.2, "kinetic_energy_and_motion": "Cu 100%"}, {"frequency_cm-1": 172, "symmetry": "Eu", "allowed_in": "infrared", "gruneisen_parameter": 2.48, "slope_cm-1_per_GPa": 2.6, "kinetic_energy_and_motion": "Cu 99%"}, {"frequency_cm-1": 202, "symmetry": "A2u", "allowed_in": "infrared", "gruneisen_parameter": 2.37, "slope_cm-1_per_GPa": 2.9, "kinetic_energy_and_motion": "Cu 58%, Si 42%"}, {"frequency_cm-1": 218, "symmetry": "Eg", "allowed_in": "Raman", "gruneisen_parameter": 2.34, "slope_cm-1_per_GPa": 3.1, "kinetic_energy_and_motion": "Cu 100%"}, {"frequency_cm-1": 253, "symmetry": "Eu", "allowed_in": "infrared", "gruneisen_parameter": 2.7, "slope_cm-1_per_GPa": 4.1, "kinetic_energy_and_motion": "Si 86%; stretches Cu–Si"}, {"frequency_cm-1": 273, "symmetry": "A2u", "allowed_in": "infrared", "gruneisen_parameter": 2.64, "slope_cm-1_per_GPa": 4.4, "kinetic_energy_and_motion": "Cu 55%, Si 45%; stretches Cu–Si"}], "bulk_modulus_GPa": 164, "percent_change_of_axes_for_1_percent_of_volume": {"a": 0.34, "c": 0.31}}, "structure": {"cell": {"a": 3.594, "c": 7.176}, "sites": [["Cu", "2a", 0, 0, 0], ["Cu", "4d", 0, 0.5, 0.25], ["Si", "2b", 0, 0, 0.5]], "relaxed_in": "r²SCAN", "starting_structure": "a calculated one from the Alexandria database"}, "ground_state": {"method": "r²SCAN", "program": "dft", "energy_above_hull_meV_per_atom": 35, "magnetic_order": "none"}, "notes_on_the_results": {"notes": ["If it's really a metal, free electrons largely hide the infrared lines.", "A separate calculation of its harmonic spectrum, by frozen waves, found no imaginary mode at its own wavevectors.", "The remaining notes are on the crystal's structure and ground state.", "Another structure of this formula, one built by analogy in space group Pmmn, lies 22 meV per atom below the crystal."]}, "run_times": {"this_property": ["r²SCAN relaxation in a fixed cell, 7 runs (4 atoms, 4,800 k-points, 1 step): 5 to 11 s each on 16 vCPUs, summing to 46 s.", "r²SCAN DFPT Γ-point phonons with their ground state, 3 runs (4 atoms, 4,500 k-points): 3.9 to 5.4 min each on 16 vCPUs (AMD EPYC), summing to 14 min.", "Together these used 4.0 vCPU-hours."]}}